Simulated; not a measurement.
{"formula": "Ge3N4", "space_group": "Fd-3m", "property": "relaxed structure and ground state", "method": {"name": "BEEF-vdW", "program": "VASP 6.6.1", "in_general": "The crystal is relaxed with density functional theory in VASP, a plane-wave PAW code, using BEEF-vdW, a nonlocal van der Waals functional that was trained on molecules, solids and surfaces, with spin. DFT starts from a learned potential's guess (PET-MAD or PET-OMat) where that lies near the starting structure, and from the starting structure too where the guess goes far. A few collinear magnetic orders are tried wherever a moment survives, and the relaxation keeps the starting symmetry unless such an order lowers it. All this is at 0 K, for perfectly ordered crystals, without zero-point energy, spin–orbit coupling or a Hubbard U. VASP gives the energies, forces and stresses, and our own optimiser moves the atoms and the cell, with the stress corrected for the finite cutoff."}, "values": {"volume_Å3_per_atom": 10.31, "density_g_per_cm3": 6.3, "formation_energy_eV_per_atom": 0.166, "band_gap_eV": 1.79, "least_direct_gap_eV": 1.79, "magnetic_order": "none"}, "structure": {"origin_choice": 2, "cell": {"a": 8.326}, "sites": [["Ge", "8a", 0.125, 0.125, 0.125], ["Ge", "16d", 0.5, 0.5, 0.5], ["N", "32e", 0.2584, 0.2584, 0.2584]], "relaxed_in": "BEEF-vdW", "starting_structure": "a calculated one from the Materials Project", "before_relaxation": {"space_group": "Fd-3m", "origin_choice": 2, "cell": {"a": 8.312}, "sites": [["Ge", "8a", 0.125, 0.125, 0.125], ["Ge", "16d", 0.5, 0.5, 0.5], ["N", "32e", 0.2582, 0.2582, 0.2582]]}}, "notes_on_the_results": {"notes": ["Relaxed Ge₃N₄: space group Fd-3m, 14 atoms in the primitive cell, 10.31 Å³ per atom, 6.30 g/cm³", "Neighbours: Ge1 has 4 N at 1.92 Å [GeN₄ tetrahedron]. Ge2 has 6 N at 2.01 Å [GeN₆ octahedron, angles 86 to 94°]. N has 4 Ge (1 at 1.92 and 3 at 2.01 Å). The shortest Ge–Ge distance is 2.94 Å.", "Formation energy: 0.166 eV per atom, from Ge (space group Fd-3m) and N₂ molecules.", "Magnetism: no moments survive from a start with parallel spins.", "Band gap (BEEF-vdW): 1.79 eV, direct, at Γ. The valence bands are as high at a point near k = (0.57, 0.57, 0), to within 0.01 eV. Here k is in the reciprocal axes of the conventional cell."]}, "run_times": {"this_calculation": ["VASP, BEEF-vdW single point, 2 runs (14 atoms): 30 s (5×5×5 k-mesh) and 47 s (3×3×3 k-mesh, spin-polarised, light settings) on 16 vCPUs.", "The learned potential PET-OMat, finite-difference Hessian to precondition DFT's relaxation (14 atoms): 9 s on 4 vCPUs (AMD EPYC).", "VASP, BEEF-vdW relaxation (14 atoms, 3×3×3 k-mesh, 3 steps): 63 s on 16 vCPUs (Intel Xeon).", "VASP, BEEF-vdW single point with band energies (14 atoms, 4×4×4 k-mesh, bands at 41 k-points): 81 s on 16 vCPUs (AMD EPYC).", "Together these used 60 vCPU-minutes."]}}